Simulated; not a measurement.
{"formula": "Cs2BaSrF6", "space_group": "P2_1/c", "property": "relaxed structure and formation energy", "method": {"name": "r²SCAN", "program": "dft", "known_error": "On oxides and halides in our tests, it missed measured formation enthalpies by 0.07 eV per atom and volumes by 1% on average. Its competing phases and elements may have used any of our builds. Put on one zero, their energies agreed within 0.13 meV per atom in nine of ten, but about one magnetic run in fifty ended in another state."}, "notes": ["A learned potential took the relaxation's first steps, and DFT finished it. No distortion of lower symmetry was looked for, except any that an order of spins or orbitals brings, so the crystal may be unstable against one.", "The hull is built from a list of measured and predicted phases of these elements, in the same method. Most of those were relaxed by a learned potential and then loosely by DFT, which in a few left the potential's cell as it was.", "A label such as F1 counts that element's sites, in the structure's order.", "The formation energy is relative to bcc Cs, bcc Ba, fcc Sr (ferromagnetic in r²SCAN, unlike the real metal; the moments lower that metal by about 8 meV per Sr atom) and F₂ molecules.", "Our list of phases has no other structure of this formula, so none was compared.", "The gap of a halide in r²SCAN is typically 25 to 35% too narrow, by our tests."], "values": {"formation_energy_eV_per_atom": -3.631, "energy_above_hull_meV_per_atom": 39, "cohesive_energy_eV_per_atom": 4.68, "band_gap_eV": 6.89, "gap_is_direct": true, "least_direct_gap_eV": 6.89, "density_g_per_cm3": 4.36, "volume_Å3_per_atom": 23.03, "magnetic_order": "none", "dimensions_of_bonding": 3, "is_polar": false, "nearest_neighbours_Å": {"Sr–F": 2.41, "Ba–F": 2.57, "Cs–F": 3.0}, "neighbours": {"Cs": "10 F at 3.00 to 3.92 Å [2 more F at 4.06 to 4.10 Å]", "Ba": "6 F at 2.57 Å [BaF₆ octahedron]", "Sr": "6 F at 2.41 Å [SrF₆ octahedron]", "F1": "1 Sr at 2.41 Å, 1 Ba at 2.57 Å and 4 Cs (2 at 3.00 to 3.14 and 2 at 3.87 to 3.92 Å)", "F2": "1 Sr at 2.41 Å, 1 Ba at 2.57 Å and 3 Cs (1 at 3.02, 1 at 3.27 and 1 at 3.49 Å)", "F3": "1 Sr at 2.41 Å, 1 Ba at 2.57 Å and 3 Cs (1 at 3.01, 1 at 3.27 and 1 at 3.46 Å)"}, "lowest_mixture_of_other_formulas": [{"formula": "CsF", "space_group": "Fm-3m", "share_of_atoms": 0.4, "formation_energy_eV_per_atom": -2.856, "structure_is_from": "the Materials Project"}, {"formula": "BaF2", "space_group": "Fm-3m", "share_of_atoms": 0.3, "formation_energy_eV_per_atom": -4.183, "structure_is_from": "the Materials Project"}, {"formula": "SrF2", "space_group": "Fm-3m", "share_of_atoms": 0.3, "formation_energy_eV_per_atom": -4.24, "structure_is_from": "the Materials Project"}], "energy_above_that_mixture_meV_per_atom": 39}, "structure": {"cell": {"a": 6.873, "b": 6.903, "c": 11.869, "beta": 125.14}, "sites": [["Cs", "4e", 0.2591, 0.0301, 0.7505], ["Ba", "2a", 0, 0, 0], ["Sr", "2d", 0.5, 0, 0.5], ["F", "4e", 0.1828, 0.0238, 0.2586], ["F", "4e", 0.2665, 0.71, 0.0404], ["F", "4e", 0.3335, 0.2252, 0.0419]], "relaxed_in": "r²SCAN", "before_relaxation": {"source": "a calculated one from the Alexandria database", "space_group": "P2_1/c", "cell": {"a": 6.942, "b": 6.987, "c": 12.022, "beta": 125.11}, "sites": [["Cs", "4e", 0.258, 0.0289, 0.7503], ["Ba", "2a", 0, 0, 0], ["Sr", "2d", 0.5, 0, 0.5], ["F", "4e", 0.184, 0.0241, 0.2585], ["F", "4e", 0.2634, 0.7084, 0.0393], ["F", "4e", 0.3342, 0.2237, 0.0409]]}}, "notes_on_the_results": {"notes": ["Through its 6 F, Ba shares corners with 6 Sr. Through its 6 F, Sr shares corners with 6 Ba. That count leaves out Cs.", "No moments survive from a start with parallel spins.", "The band gap is direct, at Γ."]}, "run_times": {"relaxation_and_ground_state": ["The learned potential PET-MAD, first guess at the structure, which DFT may not use (20 atoms): 9 s on 4 vCPUs (AMD EPYC).", "r²SCAN single point (20 atoms, 24 k-points, spin-polarised): 16 s on 4 vCPUs (Intel Xeon).", "r²SCAN single point (20 atoms, 96 k-points): 12 s on 16 vCPUs (Intel Xeon).", "r²SCAN relaxation (20 atoms, 24 k-points, 5 steps): 9 s on 16 vCPUs (AMD EPYC).", "r²SCAN single point with band energies, 2 runs (20 atoms, 24 k-points): 6 s (bands at 20 k-points) and 28 s (bands at 69 k-points) on 16 vCPUs (Intel Xeon).", "Together these used 16 vCPU-minutes."]}}